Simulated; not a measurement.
{"formula": "BaSe", "space_group": "Fm-3m", "property": "the optical frequencies, with the atoms that move in each", "method": {"name": "lattice dynamics at Γ, starting from the crystal as relaxed in PBEsol", "program": "our DFT code", "run_in": "PBEsol", "as_run": ["Our DFT code calculated the vibrations at Γ by perturbation theory in PBEsol, for the relaxed crystal."], "in_general": "The harmonic frequencies at the zone centre of the primitive cell are calculated in the ground state's own method and magnetic order, for a metal or an insulator. They leave out the longitudinal shift, anharmonicity and the rest of the zone, so they can't show that a crystal is stable. Against 15 or more crystals' measurements, r²SCAN's and HSE06's highest frequency was typically 2 or 3% off, more if soft. Our DFT code gives the force constants, or VASP the forces on displaced atoms, from which our own scripts take them. The scripts impose the crystal's symmetry and the acoustic sum rule, and find the modes."}, "notes": ["Our DFT code calculated the vibrations at Γ by perturbation theory in PBEsol, for the relaxed crystal."], "values": {"lowest_optical_vibration_at_Γ_in_cm⁻¹": 107, "highest_vibration_at_Γ_without_the_longitudinal_shift_in_cm⁻¹": 107}, "structure": {"cell": {"a": 6.548}, "sites": [["Ba", "4a", 0, 0, 0], ["Se", "4b", 0.5, 0.5, 0.5]], "relaxed_in": "PBEsol", "starting_structure": "a measured one from the Crystallography Open Database"}, "notes_on_the_results": {"notes": ["Optical vibrations at Γ in cm⁻¹: 107 (×3). Its kinetic energy is 63% Se and 37% Ba. In a polar crystal these are the transverse frequencies.", "Each element's frequency in cm⁻¹, if one of its atoms moved in every primitive cell, all in step, with the other atoms held, as a root mean square over sites and directions: Ba 64 and Se 85. The root mean square of all the frequencies at Γ, with the three acoustic ones as zero, is 75 cm⁻¹."]}, "run_times": {"this_calculation": ["Our DFT code, PBEsol DFPT Γ-point phonons with their ground state (2 atoms, 6×6×6 k-mesh): 11 s on 4 vCPUs (Intel Xeon)."]}}